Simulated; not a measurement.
{"formula": "LaBiOS2", "space_group": "P4/nmm", "property": "refractive index and optical absorption", "method": {"name": "r²SCAN with spin–orbit coupling, by independent particles, with the shift that would give HSE06's gap without the coupling, and without excitons, local fields or phonons", "program": "dft", "known_error": "In our tests it missed 15 measured gaps of compounds of Tl, Pb or Bi by 0.4 eV on average, mostly too low, and eight refractive indices were 4% too high."}, "notes": ["Each transition is smeared by 0.1 eV, which limits how well an onset is placed.", "Local fields would lower the index and the absorption most for light polarised perpendicular to its layers. In our tests on four layered semiconductors, that index less the one within the layers was 0.2 to 0.6 too high, so a large birefringence may be half the real one, and a small one many times too small or of the wrong sign. r²SCAN misplaces the f levels of La, so the transitions from or to them are unreliable.", "The remaining notes are on the crystal's structure and ground state.", "The ground state's two gaps alone don't show whether spin–orbit coupling has inverted the bands.", "Without spin–orbit coupling, the gap in r²SCAN+rVV10 of a compound of Pb, Bi or Po can be far wider than the real one, as it is in PbTe and Bi₂Te₃.", "With spin–orbit coupling a gap in r²SCAN+rVV10 is usually too narrow, unless the bands are inverted, so it needn't be nearer the real one than the gap without."], "caution": "The crystal's structure or ground state is in some doubt; see the notes after the results.", "values": {"refractive_index_at_long_wavelengths": 3.79, "electronic_permittivity": 14.3, "refractive_index_at_589_nm": 3.73, "refractive_index_at_589_nm_by_polarisation": {"across c": 4.09, "along c": 3.15}, "birefringence_at_long_wavelengths": 1.402, "birefringence_at_589_nm": 0.937, "abbe_number": null, "onset_of_direct_absorption_at_1_per_μm_eV": 0.69, "onset_above_band_gap_eV": 0.0, "onset_of_direct_absorption_at_10_per_μm_eV": 1.15, "direct_absorption_at_589_nm_per_μm": 45, "efficiency_of_an_ideal_solar_cell_0.5_μm_thick_by_direct_absorption_percent": 23.3}, "structure": {"origin_choice": 2, "cell": {"a": 4.031, "c": 13.976}, "sites": [["La", "2c", 0.25, 0.25, 0.0895], ["Bi", "2c", 0.25, 0.25, 0.6303], ["O", "2a", 0.75, 0.25, 0], ["S", "2c", 0.25, 0.25, 0.3902], ["S", "2c", 0.25, 0.25, 0.8084]], "relaxed_in": "r²SCAN+rVV10", "starting_structure": "a calculated one from the Materials Project"}, "measured": ["The measured optical gap is 1 eV, from a Tauc plot that assumes a direct transition, at an unstated temperature, by diffuse reflectance, on a powder, taken here to be of the form with space group P4/nmm (Miura et al., arXiv:1508.01635, 2015).", "A measured optical gap includes the effect of vibrations, which usually narrow it, by as much as 1 eV in the widest gaps. The exciton's binding lowers it too, and only some calculations include that. It can lie above a calculated one where the gap is indirect or forbidden, or where it is read from a Tauc plot, which depends on the kind of transition that is assumed."], "ground_state": {"method": "r²SCAN+rVV10", "program": "dft", "energy_above_hull_meV_per_atom": 0, "magnetic_order": "none"}, "notes_on_the_results": {"notes": ["Every transition is moved up by 0.20 eV, which without the coupling would make the least direct gap 1.24 eV, as in HSE06. The coupling narrows r²SCAN's least direct gap by 0.55 eV, to 0.49 eV, which the shift makes 0.69 eV. It narrows r²SCAN's band gap by 0.55 eV, and the same change turns the 1.24 eV in HSE06 into 0.69 eV.", "Some polarisation reaches 1 per μm at 0.69 eV, and at 1.53 eV all of them do, a spread of 0.84 eV. By axis, it is first reached at 0.69 eV across c and 1.53 eV along c.", "Up to 8 eV, the mean ε₂, smoothed, has peaks of 6.4 at 1.2 eV, 15 at 2.1 eV and 7.7 at 4.9 eV.", "Light of 589 nm lies above the direct gap, so the index there is the real part of a complex one, which we haven't tested and which can change fast with the wavelength. The mean index doesn't rise from 656 nm to 486, where it is 4.12 and 2.98, so it has no Abbe number.", "Sunlight (AM1.5G) offers 60.9 mA/cm² above the band gap of 0.69 eV, of which a film 500 nm thick on a mirror, with no reflection at its front, absorbs 60.8. With only the radiative loss of a perfect absorber with that gap, a film's efficiency would be 23.3%.", "Without the coupling, by the same functional and shift, absorption would reach 1 per μm at 1.24 eV, which is at its band gap of 1.24 eV; the spread between polarisations would be 0.76 eV; at 589 nm the absorption would be 33 per μm and the index 4.30; a film's efficiency would be 32.7%.", "The remaining notes are on the crystal's structure and ground state.", "Learned potentials relaxed some other structures of this formula and put them higher, and DFT didn't calculate them, so one may still be lower."]}, "run_times": {"this_property": ["r²SCAN single point, 2 runs (10 atoms): 4 s (36 k-points) and 7 s (243 k-points) on 4 vCPUs (AMD EPYC).", "r²SCAN single point with band energies, 5 runs (10 atoms, 36 k-points): from 4 s (bands at 4 k-points) to 9 s (bands at 41 k-points) on 4 vCPUs (AMD EPYC), summing to 28 s.", "HSE06 single point with band energies (10 atoms, 98 k-points, bands at 1 k-point): 37 s on 16 vCPUs (AMD EPYC).", "r²SCAN+SOC single point with band energies (10 atoms, 36 k-points, with a search for the band edges): 99 s on 16 vCPUs (AMD EPYC).", "r²SCAN+SOC ground state and band symmetries (10 atoms, 72 k-points): 19 s on 16 vCPUs (AMD EPYC).", "r²SCAN+SOC single point with independent-particle optics (10 atoms, 363 k-points, 2,904-point k-mesh for the optics, 134 empty bands): 20 min on 16 vCPUs (AMD EPYC).", "r²SCAN single point with independent-particle optics (10 atoms, 363 k-points, 2,904-point k-mesh for the optics, 67 empty bands): 49 s on 16 vCPUs (AMD EPYC).", "r²SCAN single point with independent-particle optics (10 atoms, 72 k-points, 67 empty bands): 68 s on 4 vCPUs (AMD EPYC).", "Together these used 6.3 vCPU-hours."]}}